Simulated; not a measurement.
{"material": "amorphous Si₂N₂O", "defect": "Ir in place of Si", "method": "These results are calculated by density functional theory, in the hybrid HSE06 unless a key names another functional. The film is modelled by 6 periodic cells, with no surface, which were chosen from 32 for a low energy, a wide gap and few dangling bonds. First the learned potential PET-MAD-S 1.6 quenched 1 from the melt at about 60 K/ps, with springs to keep hot anions from pairing; learned NEP potentials quenched 5 from the melt at about 4 K/ps and a chosen density, with springs against gas molecules, and the learned PET-MAD-S 1.6 annealed those. r²SCAN then aged each by keeping whichever of over 100 local disturbances lowered it, and r²SCAN+rVV10 relaxed it to zero stress. Plain r²SCAN then relaxed its atoms once more. Each site is a random Si atom of a cell. The film only relaxes about the defect, and isn't melted or annealed with it, so an impurity that was there during growth may be bonded otherwise. Our plane-wave PAW DFT code relaxed each charge at fixed volume and spin, first in r²SCAN (500 eV) from distorted starts and from the neighbouring charges' structures, and then in HSE06 (450 eV) from the best of those, at the k-point (¼, ¼, ¼), with Γ too for the band edges. Spin–orbit coupling and zero-point motion are left out. Charged cells have Kumagai and Oba's correction, and vertical levels that of Gake et al., both in our own code, with the film's dielectric constants from perturbation theory in r²SCAN, at Γ in one to three of its cells.", "known_error": "In our tests, mostly on vacancies, H and main-group guests in oxides and nitrides, a site's thermodynamic level in HSE06 moved by 0.05 eV in VASP at the same structures (root mean square), by 0.2 in a cell four times as large, and by 0.2 with 60% more starts, which moved a mean of six sites by 0.1. Most hardly moved, and a few by 1 eV or more. Those starts moved HSE06's vertical levels by 0.4 eV, and formation energies in both HSE06 and r²SCAN by 0.2, apart from two sites in Si₃N₄. Where we compared them, HSE06's gaps of such cells lay from about 1.5 eV under measured ones (SiO₂ and AlN) to about 1 over (Nb₂O₅), so whether a level near an edge is in a real film's gap isn't settled.", "check_against_measurements": "We found no measured level of an identified defect in an amorphous nitride. In HSE06, eleven vertical levels in amorphous oxides were 0.9 eV from measured absorption, photoemission and detrapping energies (root mean square), which misses our bar of 0.6, though an absorption also has the attraction that these leave out. The error in a change was 1.2 eV, against 2.1 for predicting none. HSE06's thermodynamic levels in two silicate glasses failed against redox potentials in melts: under 80% of pairs were in order, and changes were worse than predicting none. A melt compensates each charge and these cells don't, and the errors follow the defect's charge, by about 1 eV for each unit.", "definitions": "A level is the Fermi level at which two relaxed charges are equal in energy, whatever barrier lies between them. A vertical level keeps the atoms of its first charge, and has no attraction between electron and hole. Each method's edges are its own highest filled and lowest empty levels of the same cell with nothing added. They can be tail states, and they and the film's own traps can lie on the miscoordinated atoms that a fast quench leaves. U is the level at which a charge gains an electron less that at which it loses one. It is given only at sites where every carrier is on or beside the defect, and the spin on the Ir changes in both steps with no bond between anions made or broken, so its mean needn't be the difference of the mean levels. A carrier counts as spread if under about half of it lies in a sphere of 15 atoms' volume. So small a cell can't hold a shallow, hydrogen-like state. A state with no unpaired electron is spin-restricted. Each method has its own state of each charge, which is the lowest that it found, except that one with a spread carrier has to be 0.7 eV lower to count, and one with a carrier trapped elsewhere 0.5 eV. Charges that weren't tried can be lower, as the film itself can trap further carriers. A bond is any contact within 0.45 Å of the covalent radii's sum that no third atom bridges at over 80°. Formation energies have the Fermi level at the method's own valence edge, and exchange atoms with fcc Ir and Si. They leave out what the glass itself gained, where undoing the defect shows a gain. If the Ir held all the change, its formal valence would be the charge plus 4. An atom's spin or share is that in its Voronoi cell.", "charges_tried": ["+1", "0", "−1", "−2"], "charges_left_out_as_too_large_for_the_cell": ["−3"], "site": "3 of 6", "place_angstrom": [6.36, 10.09, 7.05], "bonds_of_the_Si_that_was_there_in_r2scan": "O at 1.59, N at 1.71, N at 1.71, N at 1.83 Å", "the_host_cells_atoms_by_number_of_bonds_in_r2scan": {"N": {"2": 1, "3": 42, "4": 1}, "O": {"2": 22}, "Si": {"4": 44}}, "structure_before_relaxing_made_from_the_r2scan_host": {"lattice_angstrom": [[10.882, 0.043, 0.028], [0.043, 10.531, -0.112], [0.028, -0.112, 10.928]], "positions_angstrom": {"N1": [3.54, 1.75, 7.59], "N2": [4.37, 1.35, 4.31], "N3": [6.91, 5.54, 5.62], "N4": [8.77, 7.48, 9.7], "N5": [7.25, 0.51, 3.97], "N6": [9.35, 7.92, 1.51], "N7": [2.83, 6.59, 3.69], "N8": [6.58, 8.0, 3.61], "N9": [4.87, 3.47, 5.88], "N10": [1.33, 0.74, 10.61], "N11": [2.66, 8.43, 6.0], "N12": [3.5, 10.51, 1.54], "N13": [9.22, 5.3, 0.28], "N14": [0.47, 10.29, 5.78], "N15": [8.69, 10.05, 10.65], "N16": [6.85, 6.48, 1.31], "N17": [10.92, 7.11, 3.71], "N18": [3.89, 5.09, 1.37], "N19": [2.04, 6.16, 10.32], "N20": [1.95, 9.88, 8.11], "N21": [6.34, 1.31, 6.62], "N22": [5.47, 5.63, 9.98], "N23": [1.88, 7.98, 1.6], "N24": [10.77, 5.55, 8.6], "N25": [2.93, 4.0, 3.85], "N26": [4.69, 7.68, 1.34], "N27": [8.09, 1.67, 8.77], "N28": [4.8, 7.43, 5.56], "N29": [6.72, 2.89, 4.08], "N30": [7.58, 9.65, 8.17], "N31": [2.05, 2.85, 5.73], "N32": [10.25, -0.04, 8.55], "N33": [5.35, 5.42, 3.75], "N34": [8.02, 5.11, 8.52], "N35": [9.54, 5.86, 6.01], "N36": [0.86, 2.49, 1.92], "N37": [0.3, 8.65, 10.29], "N38": [3.69, 9.12, 3.49], "N39": [1.55, 3.73, 10.6], "N40": [7.3, 3.44, 10.73], "N41": [10.88, 4.27, 4.09], "N42": [4.73, 9.72, 7.41], "N43": [5.84, 3.13, 8.7], "N44": [8.96, 3.05, 2.29], "O45": [6.29, 0.71, 10.39], "O46": [0.34, 7.77, 7.07], "O47": [1.95, 0.72, 3.89], "O48": [6.03, 8.27, 9.91], "O49": [2.86, 8.91, 10.51], "O50": [10.34, 1.63, 4.09], "O51": [3.95, 7.26, 8.25], "O52": [1.28, 5.48, 6.0], "O53": [9.19, 1.22, 6.46], "O54": [0.64, 2.01, 7.7], "O55": [7.22, 1.41, 1.57], "O56": [8.78, 5.78, 3.1], "O57": [8.95, 8.87, 4.18], "O58": [8.04, 3.49, 6.53], "O59": [10.03, 2.57, 10.71], "O60": [1.28, 5.42, 1.89], "O61": [6.84, 9.31, 5.75], "O62": [6.55, 7.17, 7.9], "O63": [6.74, 9.43, 1.44], "O64": [3.84, 0.51, 9.84], "O65": [0.08, 9.72, 2.98], "O66": [2.2, 4.15, 8.12], "Si67": [9.97, 5.73, 4.25], "Si68": [1.35, 4.88, 9.32], "Si69": [1.69, 7.78, 10.83], "Si70": [1.44, 6.79, 2.74], "Si71": [4.1, 8.18, 6.9], "Si72": [7.39, 8.16, 8.93], "Si73": [6.05, 1.45, 4.75], "Si74": [6.26, 7.97, 1.94], "Si75": [8.14, 5.13, 6.73], "Si76": [8.88, 3.58, 0.58], "Si77": [2.27, 5.05, 0.65], "Si78": [10.57, 2.9, 3.01], "Si79": [2.83, 0.15, 0.1], "Si80": [5.19, 6.1, 0.76], "Si81": [2.08, 2.7, 7.38], "Si82": [3.43, 8.73, 1.81], "Si83": [6.05, 4.27, 4.82], "Si84": [6.04, 6.73, 4.68], "Si85": [7.97, 2.02, 7.12], "Si86": [0.76, 10.09, 9.39], "Si87": [3.78, 5.25, 3.12], "Si88": [1.28, 9.05, 6.69], "Si89": [0.08, 6.16, 6.92], "Si90": [3.43, 7.88, 4.6], "Si91": [3.47, 0.17, 8.29], "Si92": [5.33, 7.04, 9.05], "Si93": [7.73, 2.02, 2.98], "Si94": [10.62, 0.82, 7.11], "Si95": [6.78, 2.12, 9.77], "Si96": [1.5, 4.24, 4.89], "Si97": [6.67, 4.49, 9.46], "Si98": [7.17, 0.12, 0.64], "Si99": [3.39, 0.25, 3.37], "Si100": [0.43, 0.3, 4.22], "Si101": [3.54, 2.79, 4.89], "Si102": [10.03, 8.44, 3.06], "Si103": [8.55, 6.32, 1.54], "Si104": [0.7, 2.42, 0.31], "Si105": [5.05, 2.54, 7.3], "Si106": [9.27, 5.8, 9.52], "Si107": [8.68, 0.1, 9.11], "Si108": [9.56, 8.53, 10.86], "Si109": [7.42, 9.37, 4.25], "Ir110": [6.36, 10.09, 7.05]}}, "gap_in_hse06_ev": 4.23, "gap_in_r2scan_ev": 3.28, "levels": [{"charges": "+1/0", "above_valence_edge_in_hse06_ev": 0.37, "below_conduction_edge_in_hse06_ev": 3.86, "above_valence_edge_in_r2scan_ev": -0.11}, {"charges": "0/−1", "above_valence_edge_in_hse06_ev": 1.49, "below_conduction_edge_in_hse06_ev": 2.74, "above_valence_edge_in_r2scan_ev": 1.03}, {"charges": "−1/−2", "above_valence_edge_in_hse06_ev": 2.86, "below_conduction_edge_in_hse06_ev": 1.38, "above_valence_edge_in_r2scan_ev": 2.19}], "vertical_levels": [{"from_charge": "+1", "to_charge": "0", "above_valence_edge_in_hse06_ev": 1.33, "below_conduction_edge_in_hse06_ev": 2.9}, {"from_charge": "0", "to_charge": "+1", "above_valence_edge_in_hse06_ev": -0.55, "below_conduction_edge_in_hse06_ev": 4.79, "notes_on_hse06": ["Here it lies within the valence band."]}, {"from_charge": "0", "to_charge": "−1", "above_valence_edge_in_hse06_ev": 2.37, "below_conduction_edge_in_hse06_ev": 1.86}, {"from_charge": "−1", "to_charge": "0", "above_valence_edge_in_hse06_ev": 0.64, "below_conduction_edge_in_hse06_ev": 3.59}, {"from_charge": "−1", "to_charge": "−2", "above_valence_edge_in_hse06_ev": 3.82, "below_conduction_edge_in_hse06_ev": 0.42}, {"from_charge": "−2", "to_charge": "−1", "above_valence_edge_in_hse06_ev": 1.7, "below_conduction_edge_in_hse06_ev": 2.54}], "u_by_charge_in_hse06_ev": {"0": 1.12, "−1": 1.37}, "states_in_hse06": [{"charge": "+1", "unpaired_electrons": 0, "carriers": "on or beside the defect", "lowest_of_the_charges_tried_at_fermi_levels": "below 0.37 eV", "formation_energy_in_r2scan_ev": 6.95, "correction_included_in_hse06_ev": 0.43, "bonds_of_the_added_Ir": "N at 1.88, N at 1.89, N at 1.91, O at 2.07, N at 2.08 Å", "other_minima": [{"uncorrected_energy_over_this_in_hse06_ev": 0.2, "unpaired_electrons": 2, "carriers": "some trapped elsewhere in the film"}], "unpaired_electrons_tried_in_either_method": [0, 2, 4], "starts": {"HSE06": 2, "r²SCAN": 29}, "largest_force_ev_per_angstrom": 0.022, "relaxed_positions_of_atoms_that_moved_over_0.15_angstrom": {"N3": [6.9, 5.4, 5.68], "N5": [6.67, -0.17, 4.99], "N8": [6.52, 7.77, 3.61], "N21": [6.22, 1.46, 6.75], "N27": [7.97, 1.6, 8.88], "N29": [6.83, 2.7, 4.18], "N44": [9.03, 3.29, 2.19], "O45": [6.39, 0.93, 10.93], "O53": [9.06, 1.15, 6.55], "O55": [7.66, 0.98, 2.24], "O57": [8.9, 8.98, 4.0], "O61": [7.24, 8.16, 5.96], "O62": [6.49, 7.03, 7.99], "O64": [3.96, 0.41, 9.81], "Si73": [5.93, 1.39, 4.94], "Si76": [8.97, 3.69, 0.47], "Si84": [6.04, 6.63, 4.82], "Si93": [7.9, 2.37, 2.94], "Si95": [6.76, 2.15, 9.93], "Si98": [7.32, 0.08, 0.9], "Si109": [7.41, 8.85, 4.49], "Ir110": [6.46, 9.92, 6.72]}}, {"charge": "0", "unpaired_electrons": 1, "carriers": "on or beside the defect", "lowest_of_the_charges_tried_at_fermi_levels": "above 0.37 eV and below 1.49 eV", "formation_energy_in_r2scan_ev": 6.85, "bonds_of_the_added_Ir": "N at 1.95, N at 1.97, N at 1.98, N at 2.07, O at 2.12 Å", "atoms_with_most_spin": [{"atom": "Ir110", "spin": 0.54}, {"atom": "N42", "spin": 0.18, "from_the_added_atom_angstrom": 2.0, "bonds": "Si at 1.73, Si at 1.74, Ir at 1.97 Å"}, {"atom": "N30", "spin": 0.12, "from_the_added_atom_angstrom": 2.0, "bonds": "Si at 1.67, Si at 1.70, Ir at 1.98 Å"}], "unpaired_electrons_tried_in_either_method": [1, 3, 5], "starts": {"HSE06": 1, "r²SCAN": 28}, "largest_force_ev_per_angstrom": 0.039, "relaxed_positions_of_atoms_that_moved_over_0.15_angstrom": {"N3": [6.92, 5.41, 5.69], "N5": [6.69, -0.12, 4.84], "N8": [6.52, 7.78, 3.56], "N21": [6.24, 1.48, 6.67], "N29": [6.8, 2.76, 4.14], "N44": [9.03, 3.3, 2.18], "O45": [6.39, 0.91, 10.87], "O55": [7.6, 1.03, 2.18], "O57": [8.92, 8.99, 3.99], "O58": [8.17, 3.44, 6.62], "O61": [7.2, 8.11, 5.84], "O62": [6.48, 7.02, 7.98], "Si73": [5.95, 1.4, 4.88], "Si76": [8.97, 3.69, 0.46], "Si84": [6.11, 6.73, 4.88], "Si93": [7.84, 2.42, 2.89], "Si98": [7.32, 0.09, 0.86], "Si109": [7.41, 8.89, 4.42], "Ir110": [6.48, 9.95, 6.61]}}, {"charge": "−1", "unpaired_electrons": 0, "carriers": "on or beside the defect", "lowest_of_the_charges_tried_at_fermi_levels": "above 1.49 eV and below 2.86 eV", "formation_energy_in_r2scan_ev": 7.88, "correction_included_in_hse06_ev": 0.11, "bonds_of_the_added_Ir": "N at 1.98, N at 2.04, N at 2.06, N at 2.08, O at 2.15 Å", "other_minima": [{"uncorrected_energy_over_this_in_hse06_ev": 0.25, "unpaired_electrons": 2}], "unpaired_electrons_tried_in_either_method": [0, 2, 4], "starts": {"HSE06": 2, "r²SCAN": 28}, "largest_force_ev_per_angstrom": 0.041, "relaxed_positions_of_atoms_that_moved_over_0.15_angstrom": {"N5": [6.75, -0.07, 4.72], "N8": [6.54, 7.8, 3.54], "N21": [6.26, 1.51, 6.61], "N44": [9.03, 3.3, 2.17], "O45": [6.39, 0.9, 10.81], "O55": [7.58, 1.07, 2.13], "O57": [8.95, 8.98, 3.99], "O58": [8.18, 3.45, 6.6], "O61": [7.22, 8.09, 5.8], "O62": [6.46, 7.02, 7.98], "Si76": [8.96, 3.69, 0.45], "Si84": [6.15, 6.78, 4.9], "Si93": [7.8, 2.45, 2.85], "Si98": [7.32, 0.09, 0.83], "Si109": [7.42, 8.92, 4.39], "Ir110": [6.51, 9.99, 6.51]}}, {"charge": "−2", "unpaired_electrons": 1, "carriers": "on or beside the defect", "lowest_of_the_charges_tried_at_fermi_levels": "above 2.86 eV", "formation_energy_in_r2scan_ev": 10.06, "correction_included_in_hse06_ev": 0.79, "bonds_of_the_added_Ir": "N at 2.04, N at 2.08, N at 2.13, O at 2.15, N at 2.29 Å", "atoms_with_most_spin": [{"atom": "Ir110", "spin": 0.67}, {"atom": "N42", "spin": 0.11, "from_the_added_atom_angstrom": 2.3, "bonds": "Si at 1.66, Si at 1.66, Ir at 2.29 Å"}], "other_minima": [{"uncorrected_energy_over_this_in_hse06_ev": 0.11, "unpaired_electrons": 3, "carriers": "some trapped elsewhere in the film"}, {"uncorrected_energy_over_this_in_hse06_ev": 0.11, "unpaired_electrons": 1}], "unpaired_electrons_tried_in_either_method": [1, 3], "starts": {"HSE06": 3, "r²SCAN": 23}, "largest_force_ev_per_angstrom": 0.016, "relaxed_positions_of_atoms_that_moved_over_0.15_angstrom": {"N3": [6.92, 5.41, 5.69], "N5": [6.68, -0.06, 4.5], "N8": [6.56, 7.79, 3.54], "N21": [6.29, 1.51, 6.57], "N44": [9.01, 3.29, 2.18], "O45": [6.38, 0.86, 10.77], "O55": [7.56, 1.09, 2.07], "O57": [8.95, 8.98, 4.0], "O58": [8.18, 3.43, 6.6], "O61": [7.27, 8.04, 5.78], "O62": [6.49, 7.01, 7.98], "Si73": [5.94, 1.35, 4.8], "Si76": [8.95, 3.67, 0.45], "Si84": [6.18, 6.81, 4.93], "Si93": [7.78, 2.44, 2.85], "Si98": [7.32, 0.08, 0.81], "Si109": [7.41, 8.96, 4.4], "Ir110": [6.7, 10.0, 6.46]}}]}